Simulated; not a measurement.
{"formula": "Na2SeF6", "space_group": "P-31m", "property": "relaxed structure and formation energy", "method": {"name": "r²SCAN", "program": "dft", "known_error": "On oxides and halides in our tests, it missed measured formation enthalpies by 0.07 eV per atom and volumes by 1% on average. Its competing phases and elements may have used any of our builds. Put on one zero, their energies agreed within 0.13 meV per atom in nine of ten, but about one magnetic run in fifty ended in another state."}, "notes": ["A learned potential took the relaxation's first steps, and DFT finished it. No distortion of lower symmetry was looked for, except any that an order of spins or orbitals brings, so the crystal may be unstable against one.", "The hull is built from a list of measured and predicted phases of these elements, in the same method. Most of those were relaxed by a learned potential and then loosely by DFT, which in a few left the potential's cell as it was.", "The formation energy is relative to bcc Na, trigonal Se and F₂ molecules.", "The gap of a halide in r²SCAN is typically 25 to 35% too narrow, by our tests."], "structure": {"cell": {"a": 5.445, "c": 4.664}, "sites": [["Na", "2c", "1/3", "2/3", 0], ["Se", "1b", 0, 0, 0.5], ["F", "6k", 0.2952, 0, 0.2639]], "relaxed_in": "r²SCAN", "before_relaxation": {"source": "a calculated one, made by putting other elements into a structure from the Materials Project or the Crystallography Open Database and relaxing it with the learned potential PET-OMat", "space_group": "P-31m", "cell": {"a": 5.542, "c": 4.771}, "sites": [["Na", "2c", "1/3", "2/3", 0], ["Se", "1b", 0, 0, 0.5], ["F", "6k", 0.2932, 0, 0.266]]}}, "values": {"formation_energy_eV_per_atom": -2.298, "energy_above_hull_meV_per_atom": 51, "cohesive_energy_eV_per_atom": 3.4, "band_gap_eV": 4.71, "gap_is_direct": true, "least_direct_gap_eV": 4.71, "density_g_per_cm3": 3.31, "volume_Å3_per_atom": 13.3, "magnetic_order": "none", "dimensions_of_bonding": 3, "is_polar": false, "nearest_neighbours_Å": {"Se–F": 1.95, "Na–F": 2.29}, "neighbours": {"Na": "6 F at 2.29 Å [NaF₆ octahedron, angles 80 to 94°]", "Se": "6 F at 1.95 Å [SeF₆ octahedron]", "F": "1 Se at 1.95 Å and 2 Na at 2.29 Å"}, "shortest_distances_of_other_pairs_Å": {"Na–Na": 3.14}, "lowest_mixture_of_other_formulas": [{"formula": "NaSeF5", "space_group": "Pnma", "share_of_atoms": 0.778, "formation_energy_eV_per_atom": -2.178, "structure_is_by_analogy": true}, {"formula": "NaF", "space_group": "Fm-3m", "share_of_atoms": 0.222, "formation_energy_eV_per_atom": -2.951, "structure_is_from": "the Materials Project"}], "energy_above_that_mixture_meV_per_atom": 51}, "notes_on_the_results": {"notes": ["Through its 6 F, Na shares edges with 3 Na, and corners with 6 Se. Through its 6 F, Se shares corners with 12 Na.", "Another structure of this formula, one from OQMD in space group P4_2/mnm, lies 16 meV per atom below the crystal. That structure has a formation energy of −2.314 eV per atom and 14.0 Å³ per atom, and is listed with 18 atoms in its primitive cell. On its own mesh of k-points, that structure's gap is 4.8 eV in r²SCAN.", "No moments survive from a start with parallel spins.", "The band gap is direct, at A."]}, "run_times": {"relaxation_and_ground_state": ["The learned potential PET-MAD, first guess at the structure, which DFT may not use (9 atoms): 10 s on 4 vCPUs (Intel Xeon).", "r²SCAN single point, 2 runs (9 atoms): 11 s (96 k-points, spin-polarised) and 15 s (392 k-points) on 4 vCPUs (Intel Xeon).", "r²SCAN relaxation (9 atoms, 96 k-points, 6 steps): 12 s on 4 vCPUs (Intel Xeon).", "r²SCAN single point with band energies, 3 runs (9 atoms, 96 k-points): from 8 s (bands at 11 k-points) to 14 s (bands at 81 k-points) on 4 vCPUs (Intel Xeon), summing to 30 s.", "Together these used 5.2 vCPU-minutes."]}}